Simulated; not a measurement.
{"material": "Ag₃Sn on Ge(111)", "family": "metallic compounds on silicon and germanium", "design": {"semiconductor": "Ge", "face": "(111)", "contact": "Ag3Sn"}, "name": "Ag₃Sn on Ge(111)", "semiconductor": "Ge", "semiconductor_face": "(111)", "contact": "Ag3Sn", "contact_structure": "relaxed from COD 9011118", "contact_space_group": "Pmmn", "spin": "none, so any magnetic order is left out", "terminating_element": null, "segregated_element": null, "method": "Periodic cells of alternating semiconductor and contact, each with two interfaces and its own orientation of the contact, which takes the strain. The learned potential PET-MAD chose each cell's endings and arrangement. Our DFT code then relaxed all but the semiconductor's middle in r²SCAN (PAW, 480 eV). A barrier joins r²SCAN's Fermi level to the bulk's HSE06 band edges through the electrostatic potential in that middle, with spin–orbit coupling in the valence edge. It and the interface energy are means of the cell's two interfaces. The interface energy is against the bulk semiconductor and the strained contact, whose strain energy is the learned potential's, at the chemical potentials given, which are in the middle of any range that is left free, and against the pure element for any added atoms. That with no reservoir has each cell at the potentials that favour it least, of those that the two crystals allow. A relaxation has settled once its forces are under 0.12 eV/Å and the next step promises under 0.03 eV, or once they are under 0.35 eV/Å and two steps have gained under 0.03 eV.", "check_against_measurements": {"summary": "This method failed its comparison with measurements on such contacts. Against published barriers of 12 compound contacts on Si and Ge, half of them sputtered nitrides and most with one reading, it was 0.30 eV off (root mean square). The difference between two contacts was 0.36 eV off, which is worse than the 0.26 eV of predicting none, and had the right sign in only 7 of 18 pairs that differ by 0.2 eV or more. Three of the nitrides, including the worst miss, had an amorphous layer at the interface, which the calculation lacks, but it fails without them too. SiGe and interface energies are unchecked. So these values are this method's, and aren't known to be a real contact's.", "properties": {}}, "known_limit": "In the comparison with measurements, six of the seven contacts on Ge whose electron barriers were calculated under 0.35 eV measure 0.49 to 0.60 eV. So a low calculated electron barrier on Ge, or a high one for holes, is probably not a real contact's.", "notes": ["every interface is clean and at 0 K; the search lets the outer 3 to 4 Å of each crystal mix, which for a reactive metal can take up most or all of the contact, as that may be only 11 Å thick", "the search is short and can miss the lowest arrangement, and the barriers have no image lowering or band bending", "the k-mesh is shifted to leave out the zone's centre, so states at a band's very edge aren't sampled; a negative barrier means that the Fermi level lies in the band, and its size is rough", "VASP supplied the band edges' small steps from the k-mesh to the true extrema, and the spin–orbit shift"], "caution": "Some of these results are doubtful; see the notes after them.", "electron_barrier_eV": 0.66, "hole_barrier_eV": -0.01, "hse06_band_gap_eV": 0.65, "interface_energy_J_per_m2": 0.56, "interface_energy_with_no_reservoir_J_per_m2": 0.57, "values_are": "means over the cells", "cells_without_a_result": 0, "barrier_standard_error_eV": 0.07, "barrier_standard_error_is": "from the 0.14 eV by which such a contact's cells usually scatter", "chemical_potentials_against_the_elements_eV": {"Ge": 0.0, "Ag": -0.01, "Sn": -0.03}, "cells": [{"contact_face": "(101)", "contact_strains_percent": [-0.1, -1.8], "area_angstrom2": 83.7, "formula": "Ag38Ge96Sn18", "electron_barrier_eV": 0.65, "hole_barrier_eV": -0.0, "interface_energy_J_per_m2": 0.49, "k_mesh": [4, 2, 1], "largest_force_eV_per_angstrom": 0.043, "relaxation_settled": true, "thickest_mixed_layer_angstrom": 0.0, "contact_atoms": 56, "contact_atoms_over_3.6_angstrom_from_the_semiconductors": 41, "structure_from_the_learned_potential": {"lattice_angstrom": [[0.0, 6.951, 0.0], [-12.04, 0.0, 0.0], [3.065, -1.769, 40.056]], "species": ["Ag", "Ag", "Ag", "Ag", "Ag", "Ag", "Ag", "Ag", "Ag", "Ag", "Sn", "Sn", "Sn", "Sn", "Sn", "Sn", "Ge", "Ge", "Ge", "Ge", "Ge", "Ge", "Ge", "Ge", "Ge", "Ge", "Ge", "Ge", "Ge", "Ge", "Ge", "Ge", "Ge", "Ge", "Ge", "Ge", "Ge", "Ge", "Ge", "Ge", "Ge", "Ge", "Ge", "Ge", "Ge", "Ge", "Ge", "Ge", "Ge", "Ge", "Ge", "Ge", "Ge", "Ge", "Ge", "Ge", "Ge", "Ge", "Ge", "Ge", "Ge", "Ge", "Ge", "Ge", "Ge", "Ge", "Ge", "Ge", "Ge", "Ge", "Ge", "Ge", "Ge", "Ge", "Ge", "Ge", "Ge", "Ge", "Ge", "Ge", "Ge", "Ge", "Ge", "Ge", "Ge", "Ge", "Ge", "Ge", "Ge", "Ge", "Ge", "Ge", "Ge", "Ge", "Ge", "Ge", "Ge", "Ge", "Ge", "Ge", "Ge", "Ge", "Ge", "Ge", "Ge", "Ge", "Ge", "Ge", "Ge", "Ge", "Ge", "Ge", "Sn", "Ag", "Ag", "Sn", "Sn", "Ag", "Sn", "Ag", "Ag", "Ag", "Ag", "Ag", "Ag", "Ag", "Ag", "Ag", "Sn", "Sn", "Ag", "Ag", "Ag", "Ag", "Sn", "Sn", "Ag", "Ag", "Ag", "Ag", "Ag", "Ag", "Ag", "Ag", "Sn", "Sn", "Ag", "Ag", "Ag", "Ag", "Sn", "Sn"], "cartesian_positions_angstrom": [[-5.5, 1.01, -16.984], [-2.452, 1.002, -16.968], [-8.518, 1.033, -16.949], [-11.48, 1.031, -16.94], [-2.484, 3.923, -16.184], [-5.483, 3.924, -16.183], [-8.524, 4.066, -16.153], [-11.479, 4.064, -16.154], [-3.992, 6.195, -15.257], [-10.0, 2.043, -14.716], [-6.776, 6.023, -14.655], [-1.203, 6.026, -14.659], [-10.008, 6.099, -14.611], [-7.175, 2.068, -14.548], [-0.79, 2.074, -14.547], [-3.988, 2.056, -14.558], [-1.947, 5.782, -12.006], [-6.056, 5.78, -12.001], [-7.995, 2.269, -11.949], [-0.014, 2.27, -11.94], [-10.022, 5.826, -11.925], [-4.003, 2.309, -11.89], [-10.024, 3.477, -11.175], [-4.002, 6.909, -11.153], [-6.024, 3.482, -11.086], [-1.986, 3.486, -11.086], [-12.036, 6.928, -11.027], [-8.01, 6.929, -11.028], [-10.029, 3.473, -8.672], [-4.008, 6.942, -8.661], [-6.014, 3.484, -8.618], [-2.005, 3.485, -8.617], [-12.036, 6.956, -8.581], [-8.022, 6.956, -8.582], [-6.004, 1.161, -7.791], [-2.015, 1.162, -7.792], [-8.03, 4.629, -7.789], [-12.028, 4.629, -7.789], [-4.01, 4.642, -7.784], [-10.029, 1.173, -7.78], [-6.02, 1.158, -5.325], [-8.027, 4.634, -5.325], [-2.007, 1.158, -5.325], [-4.013, 4.634, -5.325], [-10.033, 1.158, -5.325], [0.0, 4.634, -5.325], [-4.013, 2.317, -4.506], [-6.02, 5.793, -4.506], [0.0, 2.317, -4.506], [-2.007, 5.793, -4.506], [-8.027, 2.317, -4.506], [-10.033, 5.793, -4.506], [-4.013, 2.317, -2.048], [-6.02, 5.793, -2.048], [0.0, 2.317, -2.048], [-2.007, 5.793, -2.048], [-8.027, 2.317, -2.048], [-10.033, 5.793, -2.048], [-2.007, 3.476, -1.229], [-4.013, 6.951, -1.229], [-10.033, 3.476, -1.229], [0.0, 6.951, -1.229], [-6.02, 3.476, -1.229], [-8.027, 6.951, -1.229], [-2.007, 3.476, 1.229], [-4.013, 6.951, 1.229], [-10.033, 3.476, 1.229], [0.0, 6.951, 1.229], [-6.02, 3.476, 1.229], [-8.027, 6.951, 1.229], [0.0, 4.634, 2.048], [-2.007, 1.158, 2.048], [-8.027, 4.634, 2.048], [-10.033, 1.158, 2.048], [-4.013, 4.634, 2.048], [-6.02, 1.158, 2.048], [0.0, 4.634, 4.506], [-2.007, 1.158, 4.506], [-8.027, 4.634, 4.506], [-10.033, 1.158, 4.506], [-4.013, 4.634, 4.506], [-6.02, 1.158, 4.506], [-10.033, 5.793, 5.325], [0.0, 2.317, 5.325], [-6.02, 5.793, 5.325], [-8.027, 2.317, 5.325], [-2.007, 5.793, 5.325], [-4.013, 2.317, 5.325], [-6.019, 5.791, 7.778], [-4.02, 2.302, 7.778], [-2.016, 5.793, 7.78], [-10.04, 5.798, 7.791], [-12.036, 2.312, 7.796], [-8.036, 2.314, 7.794], [-2.016, 3.471, 8.582], [-6.022, 3.474, 8.592], [-8.022, 6.94, 8.627], [-4.019, 6.941, 8.637], [-0.016, 6.942, 8.64], [-10.036, 3.492, 8.648], [-2.063, 3.5, 11.026], [-5.991, 3.498, 11.041], [-7.978, 6.941, 11.105], [-4.024, 6.928, 11.116], [-0.054, 6.941, 11.129], [-10.039, 3.512, 11.143], [-10.029, 1.148, 11.819], [-2.049, 1.228, 11.976], [-6.001, 1.22, 11.977], [-0.078, 4.614, 11.984], [-7.974, 4.631, 12.01], [-4.023, 4.62, 12.04], [-3.919, 1.512, 14.279], [-0.923, 1.494, 14.368], [-6.915, 1.528, 14.396], [-9.932, 1.393, 14.431], [-6.958, 4.533, 14.597], [-3.929, 4.426, 14.608], [-0.888, 4.519, 14.604], [-9.931, 4.417, 14.779], [-2.447, 6.584, 15.967], [-5.394, 6.595, 15.972], [-11.472, 6.568, 16.0], [-8.404, 6.581, 16.014], [-11.484, 2.655, 16.533], [-8.39, 2.671, 16.553], [-2.426, 2.658, 16.565], [-5.415, 2.659, 16.597], [-3.925, 4.811, 17.782], [-9.935, 4.822, 17.855], [-0.905, 4.833, 17.859], [-6.935, 4.856, 17.872], [-3.918, 0.786, 18.342], [-9.939, 0.803, 18.34], [-0.918, 0.786, 18.319], [-6.921, 0.796, 18.329], [-5.438, 3.004, 19.562], [-11.448, 2.976, 19.54], [-2.428, 2.987, 19.547], [-8.415, 2.991, 19.554], [-2.441, 5.859, 20.155], [-8.444, 5.888, 20.202], [-5.407, 5.882, 20.182], [-11.431, 5.861, 20.179], [-3.92, 1.16, 21.427], [-9.944, 1.156, 21.428], [-0.912, 1.103, 21.396], [-6.931, 1.154, 21.428], [-3.938, 3.994, 21.971], [-9.925, 3.99, 21.962], [-0.914, 3.963, 21.868], [-6.929, 4.013, 21.93]]}, "structure_relaxed_in_r2scan": {"lattice_angstrom": [[0.0, 6.951, 0.0], [-12.04, 0.0, 0.0], [3.084, -1.834, 39.979]], "species": ["Ag", "Ag", "Ag", "Ag", "Ag", "Ag", "Ag", "Ag", "Ag", "Ag", "Sn", "Sn", "Sn", "Sn", "Sn", "Sn", "Ge", "Ge", "Ge", "Ge", "Ge", "Ge", "Ge", "Ge", "Ge", "Ge", "Ge", "Ge", "Ge", "Ge", "Ge", "Ge", "Ge", "Ge", "Ge", "Ge", "Ge", "Ge", "Ge", "Ge", "Ge", "Ge", "Ge", "Ge", "Ge", "Ge", "Ge", "Ge", "Ge", "Ge", "Ge", "Ge", "Ge", "Ge", "Ge", "Ge", "Ge", "Ge", "Ge", "Ge", "Ge", "Ge", "Ge", "Ge", "Ge", "Ge", "Ge", "Ge", "Ge", "Ge", "Ge", "Ge", "Ge", "Ge", "Ge", "Ge", "Ge", "Ge", "Ge", "Ge", "Ge", "Ge", "Ge", "Ge", "Ge", "Ge", "Ge", "Ge", "Ge", "Ge", "Ge", "Ge", "Ge", "Ge", "Ge", "Ge", "Ge", "Ge", "Ge", "Ge", "Ge", "Ge", "Ge", "Ge", "Ge", "Ge", "Ge", "Ge", "Ge", "Ge", "Ge", "Ge", "Sn", "Ag", "Ag", "Sn", "Sn", "Ag", "Sn", "Ag", "Ag", "Ag", "Ag", "Ag", "Ag", "Ag", "Ag", "Ag", "Sn", "Sn", "Ag", "Ag", "Ag", "Ag", "Sn", "Sn", "Ag", "Ag", "Ag", "Ag", "Ag", "Ag", "Ag", "Ag", "Sn", "Sn", "Ag", "Ag", "Ag", "Ag", "Sn", "Sn"], "cartesian_positions_angstrom": [[-5.5, 1.085, -16.974], [-2.476, 1.077, -16.973], [-8.518, 1.132, -16.978], [-11.502, 1.124, -16.972], [-2.498, 3.939, -16.179], [-5.483, 3.942, -16.179], [-8.535, 4.096, -16.138], [-11.495, 4.096, -16.122], [-3.997, 6.247, -15.269], [-10.008, 2.022, -14.777], [-6.779, 5.996, -14.622], [-1.225, 5.996, -14.612], [-10.019, 6.084, -14.548], [-7.202, 2.093, -14.513], [-0.772, 2.074, -14.503], [-3.984, 2.09, -14.532], [-1.931, 5.771, -11.957], [-6.065, 5.774, -11.962], [-7.974, 2.265, -11.898], [-0.03, 2.264, -11.885], [-10.026, 5.82, -11.866], [-3.999, 2.32, -11.859], [-10.023, 3.458, -11.165], [-3.999, 6.906, -11.166], [-6.02, 3.478, -11.055], [-1.983, 3.479, -11.049], [-12.034, 6.923, -10.995], [-8.011, 6.923, -11.007], [-10.026, 3.464, -8.662], [-4.007, 6.927, -8.662], [-6.004, 3.476, -8.593], [-2.01, 3.475, -8.59], [-12.035, 6.952, -8.555], [-8.018, 6.951, -8.562], [-5.997, 1.147, -7.794], [-2.019, 1.147, -7.792], [-8.027, 4.617, -7.792], [-12.028, 4.617, -7.792], [-4.008, 4.633, -7.779], [-10.026, 1.166, -7.782], [-6.02, 1.158, -5.325], [-8.027, 4.634, -5.325], [-2.007, 1.158, -5.325], [-4.013, 4.634, -5.325], [-10.033, 1.158, -5.325], [0.0, 4.634, -5.325], [-4.013, 2.317, -4.506], [-6.02, 5.793, -4.506], [0.0, 2.317, -4.506], [-2.007, 5.793, -4.506], [-8.027, 2.317, -4.506], [-10.033, 5.793, -4.506], [-4.013, 2.317, -2.048], [-6.02, 5.793, -2.048], [0.0, 2.317, -2.048], [-2.007, 5.793, -2.048], [-8.027, 2.317, -2.048], [-10.033, 5.793, -2.048], [-2.007, 3.476, -1.229], [-4.013, 6.951, -1.229], [-10.033, 3.476, -1.229], [0.0, 6.951, -1.229], [-6.02, 3.476, -1.229], [-8.027, 6.951, -1.229], [-2.007, 3.476, 1.229], [-4.013, 6.951, 1.229], [-10.033, 3.476, 1.229], [0.0, 6.951, 1.229], [-6.02, 3.476, 1.229], [-8.027, 6.951, 1.229], [0.0, 4.634, 2.048], [-2.007, 1.158, 2.048], [-8.027, 4.634, 2.048], [-10.033, 1.158, 2.048], [-4.013, 4.634, 2.048], [-6.02, 1.158, 2.048], [0.0, 4.634, 4.506], [-2.007, 1.158, 4.506], [-8.027, 4.634, 4.506], [-10.033, 1.158, 4.506], [-4.013, 4.634, 4.506], [-6.02, 1.158, 4.506], [-10.033, 5.793, 5.325], [0.0, 2.317, 5.325], [-6.02, 5.793, 5.325], [-8.027, 2.317, 5.325], [-2.007, 5.793, 5.325], [-4.013, 2.317, 5.325], [-6.018, 5.796, 7.783], [-4.018, 2.305, 7.784], [-2.014, 5.798, 7.785], [-10.039, 5.807, 7.8], [-12.035, 2.32, 7.806], [-8.036, 2.322, 7.806], [-2.016, 3.476, 8.576], [-6.016, 3.478, 8.583], [-8.02, 6.942, 8.624], [-4.017, 6.937, 8.627], [-0.016, 6.946, 8.64], [-10.036, 3.501, 8.65], [-2.061, 3.496, 11.021], [-5.981, 3.491, 11.03], [-7.979, 6.938, 11.11], [-4.025, 6.922, 11.108], [-0.05, 6.942, 11.138], [-10.035, 3.51, 11.152], [-10.027, 1.149, 11.83], [-2.055, 1.218, 11.953], [-5.998, 1.21, 11.949], [-0.078, 4.605, 11.967], [-7.96, 4.616, 11.984], [-4.016, 4.614, 12.008], [-3.919, 1.501, 14.288], [-0.932, 1.496, 14.372], [-6.898, 1.509, 14.389], [-9.925, 1.372, 14.455], [-6.969, 4.505, 14.583], [-3.932, 4.389, 14.58], [-0.89, 4.489, 14.601], [-9.937, 4.382, 14.832], [-2.458, 6.55, 15.94], [-5.388, 6.559, 15.942], [-11.488, 6.554, 15.986], [-8.389, 6.568, 16.004], [-11.506, 2.647, 16.528], [-8.355, 2.665, 16.538], [-2.447, 2.673, 16.57], [-5.405, 2.676, 16.586], [-3.931, 4.828, 17.77], [-9.93, 4.816, 17.829], [-0.902, 4.834, 17.862], [-6.937, 4.859, 17.886], [-3.912, 0.794, 18.333], [-9.948, 0.802, 18.283], [-0.943, 0.785, 18.252], [-6.896, 0.792, 18.251], [-5.443, 3.01, 19.511], [-11.444, 2.965, 19.497], [-2.422, 3.0, 19.512], [-8.408, 2.972, 19.498], [-2.445, 5.862, 20.124], [-8.448, 5.889, 20.164], [-5.402, 5.895, 20.145], [-11.427, 5.865, 20.141], [-3.915, 1.182, 21.363], [-9.952, 1.156, 21.348], [-0.92, 1.117, 21.331], [-6.929, 1.193, 21.353], [-3.941, 4.0, 21.914], [-9.918, 3.972, 21.9], [-0.912, 3.969, 21.802], [-6.92, 4.033, 21.9]]}}, {"contact_face": "(101)", "contact_strains_percent": [-0.1, -1.8], "area_angstrom2": 83.7, "formula": "Ag40Ge96Sn16", "electron_barrier_eV": 0.68, "hole_barrier_eV": -0.02, "interface_energy_J_per_m2": 0.54, "k_mesh": [4, 2, 1], "largest_force_eV_per_angstrom": 0.05, "relaxation_settled": true, "thickest_mixed_layer_angstrom": 0.0, "contact_atoms": 56, "contact_atoms_over_3.6_angstrom_from_the_semiconductors": 40, "structure_from_the_learned_potential": {"lattice_angstrom": [[0.0, 6.951, 0.0], [-12.04, 0.0, 0.0], [5.908, -0.462, 39.72]], "species": ["Ag", "Ag", "Ag", "Ag", "Ag", "Ag", "Ag", "Ag", "Ag", "Ag", "Sn", "Sn", "Ag", "Sn", "Ag", "Sn", "Ge", "Ge", "Ge", "Ge", "Ge", "Ge", "Ge", "Ge", "Ge", "Ge", "Ge", "Ge", "Ge", "Ge", "Ge", "Ge", "Ge", "Ge", "Ge", "Ge", "Ge", "Ge", "Ge", "Ge", "Ge", "Ge", "Ge", "Ge", "Ge", "Ge", "Ge", "Ge", "Ge", "Ge", "Ge", "Ge", "Ge", "Ge", "Ge", "Ge", "Ge", "Ge", "Ge", "Ge", "Ge", "Ge", "Ge", "Ge", "Ge", "Ge", "Ge", "Ge", "Ge", "Ge", "Ge", "Ge", "Ge", "Ge", "Ge", "Ge", "Ge", "Ge", "Ge", "Ge", "Ge", "Ge", "Ge", "Ge", "Ge", "Ge", "Ge", "Ge", "Ge", "Ge", "Ge", "Ge", "Ge", "Ge", "Ge", "Ge", "Ge", "Ge", "Ge", "Ge", "Ge", "Ge", "Ge", "Ge", "Ge", "Ge", "Ge", "Ge", "Ge", "Ge", "Ge", "Ge", "Ag", "Sn", "Ag", "Sn", "Sn", "Ag", "Ag", "Sn", "Ag", "Ag", "Ag", "Ag", "Ag", "Ag", "Ag", "Ag", "Sn", "Sn", "Ag", "Ag", "Ag", "Ag", "Sn", "Sn", "Ag", "Ag", "Ag", "Ag", "Ag", "Ag", "Ag", "Ag", "Sn", "Sn", "Ag", "Ag", "Ag", "Ag", "Sn", "Sn"], "cartesian_positions_angstrom": [[-4.872, 3.663, -16.628], [-1.882, 3.699, -16.565], [-7.855, 3.672, -16.556], [-10.836, 3.698, -16.499], [-7.85, 0.629, -16.001], [-1.872, 0.666, -15.982], [-4.864, 0.62, -16.005], [-10.876, 0.671, -15.946], [-0.378, 5.46, -14.669], [-6.363, 5.41, -14.622], [-9.389, 5.555, -14.618], [-3.336, 5.511, -14.603], [-3.384, 2.556, -14.419], [-0.358, 2.496, -14.402], [-9.321, 2.505, -14.332], [-6.347, 2.443, -14.331], [-6.008, 5.744, -12.078], [-2.021, 5.729, -12.08], [-9.966, 5.79, -11.974], [-4.03, 2.302, -11.96], [-7.98, 2.285, -11.956], [-0.035, 2.346, -11.798], [-0.003, 6.912, -11.184], [-4.017, 6.922, -11.153], [-7.957, 6.923, -11.1], [-10.0, 3.484, -11.088], [-6.002, 3.495, -11.036], [-2.067, 3.486, -11.025], [-12.039, 6.943, -8.676], [-4.007, 6.949, -8.664], [-8.014, 6.958, -8.63], [-10.021, 3.48, -8.612], [-6.017, 3.482, -8.587], [-2.012, 3.492, -8.578], [-2.004, 1.154, -7.8], [-10.033, 1.153, -7.799], [-12.032, 4.643, -7.786], [-6.006, 1.157, -7.787], [-8.022, 4.646, -7.779], [-4.016, 4.652, -7.774], [-6.02, 1.158, -5.325], [-8.027, 4.634, -5.325], [-2.007, 1.158, -5.325], [-4.013, 4.634, -5.325], [-10.033, 1.158, -5.325], [0.0, 4.634, -5.325], [-4.013, 2.317, -4.506], [-6.02, 5.793, -4.506], [0.0, 2.317, -4.506], [-2.007, 5.793, -4.506], [-8.027, 2.317, -4.506], [-10.033, 5.793, -4.506], [-4.013, 2.317, -2.048], [-6.02, 5.793, -2.048], [0.0, 2.317, -2.048], [-2.007, 5.793, -2.048], [-8.027, 2.317, -2.048], [-10.033, 5.793, -2.048], [-2.007, 3.476, -1.229], [-4.013, 6.951, -1.229], [-10.033, 3.476, -1.229], [0.0, 6.951, -1.229], [-6.02, 3.476, -1.229], [-8.027, 6.951, -1.229], [-2.007, 3.476, 1.229], [-4.013, 6.951, 1.229], [-10.033, 3.476, 1.229], [0.0, 6.951, 1.229], [-6.02, 3.476, 1.229], [-8.027, 6.951, 1.229], [0.0, 4.634, 2.048], [-2.007, 1.158, 2.048], [-8.027, 4.634, 2.048], [-10.033, 1.158, 2.048], [-4.013, 4.634, 2.048], [-6.02, 1.158, 2.048], [0.0, 4.634, 4.506], [-2.007, 1.158, 4.506], [-8.027, 4.634, 4.506], [-10.033, 1.158, 4.506], [-4.013, 4.634, 4.506], [-6.02, 1.158, 4.506], [-10.033, 5.793, 5.325], [0.0, 2.317, 5.325], [-6.02, 5.793, 5.325], [-8.027, 2.317, 5.325], [-2.007, 5.793, 5.325], [-4.013, 2.317, 5.325], [-6.019, 5.777, 7.77], [-2.009, 5.785, 7.78], [-10.046, 5.787, 7.785], [-4.03, 2.322, 7.789], [-8.026, 2.325, 7.798], [-12.041, 2.326, 7.799], [-8.024, 6.936, 8.569], [-4.017, 6.944, 8.581], [-0.013, 6.955, 8.625], [-2.022, 3.472, 8.629], [-10.032, 3.485, 8.664], [-6.026, 3.485, 8.67], [-7.97, 6.935, 11.008], [-4.039, 6.931, 11.027], [-2.08, 3.508, 11.1], [-0.02, 6.939, 11.112], [-6.021, 3.511, 11.162], [-10.015, 3.517, 11.164], [-9.981, 1.14, 11.81], [-2.063, 1.186, 11.936], [-6.013, 1.166, 11.929], [-0.053, 4.619, 11.954], [-4.024, 4.691, 12.089], [-8.019, 4.707, 12.098], [-0.494, 0.999, 14.304], [-3.466, 1.052, 14.359], [-6.443, 0.923, 14.411], [-9.467, 1.009, 14.395], [-6.479, 4.938, 14.577], [-9.445, 4.97, 14.612], [-3.468, 5.019, 14.615], [-0.446, 4.878, 14.612], [-10.989, 2.826, 15.942], [-7.95, 2.83, 15.976], [-1.969, 2.857, 15.998], [-4.971, 2.864, 15.999], [-11.02, 6.731, 16.471], [-1.959, 6.758, 16.525], [-7.953, 6.736, 16.555], [-4.962, 6.775, 16.622], [-3.472, 4.622, 17.806], [-9.476, 4.59, 17.797], [-6.48, 4.573, 17.85], [-0.445, 4.579, 17.84], [-3.45, 1.692, 18.34], [-9.491, 1.658, 18.297], [-6.478, 1.676, 18.325], [-0.443, 1.663, 18.298], [-1.949, 6.431, 19.539], [-7.969, 6.432, 19.537], [-4.975, 6.44, 19.566], [-10.994, 6.425, 19.521], [-4.961, 3.549, 20.181], [-10.98, 3.537, 20.142], [-1.966, 3.545, 20.164], [-7.987, 3.546, 20.168], [-3.468, 1.358, 21.415], [-9.48, 1.349, 21.386], [-6.467, 1.368, 21.41], [-0.463, 1.331, 21.368], [-3.473, 5.4, 21.87], [-9.474, 5.406, 21.851], [-6.474, 5.387, 21.91], [-0.446, 5.354, 21.905]]}, "structure_relaxed_in_r2scan": {"lattice_angstrom": [[0.0, 6.951, 0.0], [-12.04, 0.0, 0.0], [5.929, -0.543, 39.573]], "species": ["Ag", "Ag", "Ag", "Ag", "Ag", "Ag", "Ag", "Ag", "Ag", "Ag", "Sn", "Sn", "Ag", "Sn", "Ag", "Sn", "Ge", "Ge", "Ge", "Ge", "Ge", "Ge", "Ge", "Ge", "Ge", "Ge", "Ge", "Ge", "Ge", "Ge", "Ge", "Ge", "Ge", "Ge", "Ge", "Ge", "Ge", "Ge", "Ge", "Ge", "Ge", "Ge", "Ge", "Ge", "Ge", "Ge", "Ge", "Ge", "Ge", "Ge", "Ge", "Ge", "Ge", "Ge", "Ge", "Ge", "Ge", "Ge", "Ge", "Ge", "Ge", "Ge", "Ge", "Ge", "Ge", "Ge", "Ge", "Ge", "Ge", "Ge", "Ge", "Ge", "Ge", "Ge", "Ge", "Ge", "Ge", "Ge", "Ge", "Ge", "Ge", "Ge", "Ge", "Ge", "Ge", "Ge", "Ge", "Ge", "Ge", "Ge", "Ge", "Ge", "Ge", "Ge", "Ge", "Ge", "Ge", "Ge", "Ge", "Ge", "Ge", "Ge", "Ge", "Ge", "Ge", "Ge", "Ge", "Ge", "Ge", "Ge", "Ge", "Ge", "Ag", "Sn", "Ag", "Sn", "Sn", "Ag", "Ag", "Sn", "Ag", "Ag", "Ag", "Ag", "Ag", "Ag", "Ag", "Ag", "Sn", "Sn", "Ag", "Ag", "Ag", "Ag", "Sn", "Sn", "Ag", "Ag", "Ag", "Ag", "Ag", "Ag", "Ag", "Ag", "Sn", "Sn", "Ag", "Ag", "Ag", "Ag", "Sn", "Sn"], "cartesian_positions_angstrom": [[-4.891, 3.701, -16.574], [-1.928, 3.717, -16.502], [-7.844, 3.71, -16.524], [-10.844, 3.725, -16.425], [-7.836, 0.668, -15.953], [-1.903, 0.653, -15.906], [-4.879, 0.64, -15.926], [-10.878, 0.67, -15.884], [-0.377, 5.447, -14.683], [-6.359, 5.453, -14.585], [-9.354, 5.568, -14.598], [-3.36, 5.497, -14.556], [-3.411, 2.561, -14.362], [-0.388, 2.486, -14.395], [-9.337, 2.543, -14.325], [-6.379, 2.52, -14.314], [-6.015, 5.731, -12.037], [-2.042, 5.731, -12.038], [-9.969, 5.792, -11.957], [-4.007, 2.298, -11.891], [-7.956, 2.288, -11.927], [-0.033, 2.349, -11.796], [-0.008, 6.912, -11.191], [-4.032, 6.912, -11.128], [-7.958, 6.918, -11.097], [-9.995, 3.477, -11.101], [-5.985, 3.485, -11.013], [-2.049, 3.48, -10.998], [-12.04, 6.934, -8.671], [-4.01, 6.947, -8.642], [-8.013, 6.954, -8.62], [-10.013, 3.47, -8.614], [-6.009, 3.48, -8.568], [-2.007, 3.491, -8.556], [-2.001, 1.146, -7.808], [-10.034, 1.143, -7.811], [-12.023, 4.633, -7.792], [-6.007, 1.153, -7.791], [-8.018, 4.637, -7.783], [-4.012, 4.646, -7.769], [-6.02, 1.158, -5.325], [-8.027, 4.634, -5.325], [-2.007, 1.158, -5.325], [-4.013, 4.634, -5.325], [-10.033, 1.158, -5.325], [0.0, 4.634, -5.325], [-4.013, 2.317, -4.506], [-6.02, 5.793, -4.506], [0.0, 2.317, -4.506], [-2.007, 5.793, -4.506], [-8.027, 2.317, -4.506], [-10.033, 5.793, -4.506], [-4.013, 2.317, -2.048], [-6.02, 5.793, -2.048], [0.0, 2.317, -2.048], [-2.007, 5.793, -2.048], [-8.027, 2.317, -2.048], [-10.033, 5.793, -2.048], [-2.007, 3.476, -1.229], [-4.013, 6.951, -1.229], [-10.033, 3.476, -1.229], [0.0, 6.951, -1.229], [-6.02, 3.476, -1.229], [-8.027, 6.951, -1.229], [-2.007, 3.476, 1.229], [-4.013, 6.951, 1.229], [-10.033, 3.476, 1.229], [0.0, 6.951, 1.229], [-6.02, 3.476, 1.229], [-8.027, 6.951, 1.229], [0.0, 4.634, 2.048], [-2.007, 1.158, 2.048], [-8.027, 4.634, 2.048], [-10.033, 1.158, 2.048], [-4.013, 4.634, 2.048], [-6.02, 1.158, 2.048], [0.0, 4.634, 4.506], [-2.007, 1.158, 4.506], [-8.027, 4.634, 4.506], [-10.033, 1.158, 4.506], [-4.013, 4.634, 4.506], [-6.02, 1.158, 4.506], [-10.033, 5.793, 5.325], [0.0, 2.317, 5.325], [-6.02, 5.793, 5.325], [-8.027, 2.317, 5.325], [-2.007, 5.793, 5.325], [-4.013, 2.317, 5.325], [-6.022, 5.78, 7.768], [-2.011, 5.796, 7.789], [-10.052, 5.799, 7.795], [-4.029, 2.328, 7.798], [-8.027, 2.332, 7.809], [-12.04, 2.336, 7.813], [-8.024, 6.936, 8.555], [-4.027, 6.947, 8.57], [-0.018, 6.966, 8.636], [-2.021, 3.479, 8.628], [-10.032, 3.494, 8.664], [-6.025, 3.487, 8.662], [-7.98, 6.949, 10.994], [-4.056, 6.947, 11.014], [-2.074, 3.522, 11.108], [-0.028, 6.96, 11.138], [-6.012, 3.533, 11.161], [-10.014, 3.523, 11.175], [-9.977, 1.144, 11.814], [-2.09, 1.194, 11.923], [-6.029, 1.184, 11.889], [-0.048, 4.63, 11.955], [-4.011, 4.71, 12.065], [-8.014, 4.717, 12.08], [-0.495, 0.96, 14.351], [-3.455, 0.998, 14.357], [-6.423, 0.938, 14.383], [-9.436, 1.017, 14.398], [-6.477, 4.971, 14.566], [-9.446, 4.994, 14.648], [-3.472, 4.999, 14.606], [-0.466, 4.867, 14.622], [-10.975, 2.83, 15.919], [-7.931, 2.858, 15.939], [-1.995, 2.838, 15.985], [-4.964, 2.871, 15.951], [-11.006, 6.732, 16.444], [-1.984, 6.75, 16.536], [-7.918, 6.75, 16.537], [-4.946, 6.77, 16.602], [-3.48, 4.608, 17.793], [-9.454, 4.593, 17.772], [-6.474, 4.574, 17.86], [-0.437, 4.581, 17.788], [-3.453, 1.684, 18.336], [-9.486, 1.658, 18.257], [-6.458, 1.661, 18.267], [-0.449, 1.66, 18.215], [-1.938, 6.422, 19.504], [-7.964, 6.442, 19.499], [-4.964, 6.431, 19.538], [-10.999, 6.424, 19.45], [-4.948, 3.516, 20.165], [-10.979, 3.515, 20.074], [-1.964, 3.521, 20.099], [-7.987, 3.502, 20.125], [-3.448, 1.328, 21.388], [-9.491, 1.324, 21.349], [-6.458, 1.332, 21.371], [-0.45, 1.3, 21.276], [-3.469, 5.356, 21.814], [-9.472, 5.365, 21.757], [-6.483, 5.348, 21.835], [-0.433, 5.323, 21.819]]}}, {"contact_face": "(010)", "contact_strains_percent": [1.9, -4.1], "area_angstrom2": 97.6, "formula": "Ag51Ge112Sn21", "electron_barrier_eV": 0.66, "hole_barrier_eV": -0.01, "interface_energy_J_per_m2": 0.56, "k_mesh": [4, 4, 1], "largest_force_eV_per_angstrom": 0.028, "relaxation_settled": true, "thickest_mixed_layer_angstrom": 0.0, "contact_atoms": 72, "contact_atoms_over_3.6_angstrom_from_the_semiconductors": 56, "structure_from_the_learned_potential": {"lattice_angstrom": [[-2.007, 10.427, 0.0], [-8.027, -6.951, 0.0], [1.927, -1.056, 41.182]], "species": ["Sn", "Sn", "Ag", "Ag", "Sn", "Ag", "Sn", "Ag", "Ag", "Ag", "Ag", "Ag", "Ag", "Ag", "Ag", "Ag", "Ag", "Ag", "Sn", "Sn", "Sn", "Ag", "Sn", "Sn", "Ge", "Ge", "Ge", "Ge", "Ge", "Ge", "Ge", "Ge", "Ge", "Ge", "Ge", "Ge", "Ge", "Ge", "Ge", "Ge", "Ge", "Ge", "Ge", "Ge", "Ge", "Ge", "Ge", "Ge", "Ge", "Ge", "Ge", "Ge", "Ge", "Ge", "Ge", "Ge", "Ge", "Ge", "Ge", "Ge", "Ge", "Ge", "Ge", "Ge", "Ge", "Ge", "Ge", "Ge", "Ge", "Ge", "Ge", "Ge", "Ge", "Ge", "Ge", "Ge", "Ge", "Ge", "Ge", "Ge", "Ge", "Ge", "Ge", "Ge", "Ge", "Ge", "Ge", "Ge", "Ge", "Ge", "Ge", "Ge", "Ge", "Ge", "Ge", "Ge", "Ge", "Ge", "Ge", "Ge", "Ge", "Ge", "Ge", "Ge", "Ge", "Ge", "Ge", "Ge", "Ge", "Ge", "Ge", "Ge", "Ge", "Ge", "Ge", "Ge", "Ge", "Ge", "Ge", "Ge", "Ge", "Ge", "Ge", "Ge", "Ge", "Ge", "Ge", "Ge", "Ge", "Ge", "Ge", "Ge", "Ge", "Ge", "Ge", "Ge", "Ag", "Sn", "Sn", "Sn", "Sn", "Ag", "Ag", "Ag", "Ag", "Ag", "Ag", "Ag", "Ag", "Ag", "Ag", "Ag", "Ag", "Ag", "Sn", "Sn", "Ag", "Sn", "Sn", "Ag", "Ag", "Ag", "Ag", "Ag", "Ag", "Ag", "Ag", "Ag", "Sn", "Sn", "Sn", "Sn", "Ag", "Ag", "Ag", "Ag", "Ag", "Ag", "Ag", "Ag", "Ag", "Ag", "Ag", "Ag"], "cartesian_positions_angstrom": [[-9.014, 1.976, -17.733], [-1.956, 2.034, -17.561], [-4.82, 2.585, -17.611], [-1.841, -0.895, -17.579], [-5.041, 5.504, -17.516], [-8.909, -0.888, -17.582], [-5.985, -1.433, -17.51], [-5.866, -4.378, -17.551], [-8.06, -3.188, -16.11], [-7.787, -6.156, -16.12], [-3.079, 7.195, -16.044], [-6.734, 0.948, -16.056], [-3.812, -2.539, -15.962], [-2.832, 4.331, -15.977], [-7.007, 3.754, -15.979], [-3.956, 0.296, -15.943], [-6.162, -1.469, -14.594], [-5.112, 5.492, -14.526], [-4.623, 2.628, -14.532], [-1.755, -0.887, -14.5], [-9.051, -0.968, -14.469], [-1.686, 2.038, -14.415], [-8.753, 2.063, -14.382], [-6.057, -4.394, -14.407], [-7.968, -4.698, -12.138], [-6.024, 5.776, -12.066], [-6.039, -1.182, -12.059], [-1.922, 5.807, -11.927], [-4.062, 2.296, -11.921], [-1.998, -1.145, -11.865], [-8.065, 2.286, -11.798], [-1.964, 3.446, -11.206], [-4.006, 6.923, -11.152], [-4.066, -0.038, -11.12], [-6.017, -3.468, -11.096], [-6.041, 3.507, -11.076], [-0.006, 0.035, -11.025], [-7.965, -0.039, -10.993], [-1.998, 3.472, -8.689], [-4.004, 6.948, -8.659], [-4.014, 0.001, -8.642], [-6.015, -3.476, -8.629], [-6.024, 3.487, -8.611], [-8.031, -6.927, -8.578], [-8.013, -0.004, -8.559], [-3.998, 4.635, -7.802], [-4.005, -2.318, -7.798], [-2.02, 1.175, -7.788], [-2.01, 8.115, -7.787], [-8.028, -2.333, -7.786], [-6.006, 1.166, -7.777], [-8.022, 4.648, -7.772], [-8.027, -2.317, -5.325], [-2.007, 8.11, -5.325], [-6.02, 1.158, -5.325], [-8.027, 4.634, -5.325], [-2.007, 1.158, -5.325], [-4.013, 4.634, -5.325], [-4.013, -2.317, -5.325], [-6.02, -1.158, -4.506], [-8.027, 2.317, -4.506], [-4.013, 2.317, -4.506], [-6.02, 5.793, -4.506], [-8.027, -4.634, -4.506], [-2.007, 5.793, -4.506], [-2.007, -1.158, -4.506], [-6.02, -1.158, -2.048], [-8.027, 2.317, -2.048], [-4.013, 2.317, -2.048], [-6.02, 5.793, -2.048], [-8.027, -4.634, -2.048], [-2.007, 5.793, -2.048], [-2.007, -1.158, -2.048], [-4.013, 0.0, -1.229], [-6.02, 3.476, -1.229], [-2.007, 3.476, -1.229], [-4.013, 6.951, -1.229], [-6.02, -3.476, -1.229], [-8.027, 0.0, -1.229], [-2.007, 10.427, -1.229], [-4.013, 0.0, 1.229], [-6.02, 3.476, 1.229], [-2.007, 3.476, 1.229], [-4.013, 6.951, 1.229], [-6.02, -3.476, 1.229], [-8.027, 0.0, 1.229], [0.0, 0.0, 1.229], [-2.007, 1.158, 2.048], [-4.013, 4.634, 2.048], [-8.027, -2.317, 2.048], [-2.007, 8.11, 2.048], [-4.013, -2.317, 2.048], [-6.02, 1.158, 2.048], [-8.027, 4.634, 2.048], [-2.007, 1.158, 4.506], [-4.013, 4.634, 4.506], [-8.027, -2.317, 4.506], [-2.007, 8.11, 4.506], [-4.013, -2.317, 4.506], [-6.02, 1.158, 4.506], [-8.027, 4.634, 4.506], [-8.027, -4.634, 5.325], [-2.007, 5.793, 5.325], [-6.02, -1.158, 5.325], [-8.027, 2.317, 5.325], [-2.007, -1.158, 5.325], [-4.013, 2.317, 5.325], [-6.02, 5.793, 5.325], [-6.021, -1.162, 7.778], [-2.021, 5.794, 7.779], [-8.034, -4.631, 7.781], [-6.013, 5.778, 7.779], [-8.033, 2.328, 7.787], [-4.017, 2.315, 7.798], [-2.017, -1.151, 7.803], [-8.036, -0.001, 8.576], [-6.013, -3.49, 8.584], [-2.007, 3.485, 8.632], [-4.024, 6.95, 8.629], [-8.03, -6.934, 8.645], [-6.024, 3.468, 8.647], [-4.034, 0.001, 8.652], [-8.002, 0.011, 11.018], [-5.976, -3.486, 11.029], [-4.074, 6.951, 11.098], [-2.016, 3.508, 11.114], [-6.033, 3.436, 11.131], [-4.107, -0.017, 11.134], [-10.02, 3.485, 11.143], [-2.024, 8.072, 11.839], [-7.963, -2.311, 11.857], [-2.073, 1.17, 11.894], [-4.037, 4.659, 12.024], [-4.04, -2.324, 12.024], [-7.994, 4.688, 12.068], [-6.092, 1.146, 12.091], [-7.839, -5.912, 14.285], [-6.146, 5.008, 14.299], [-7.076, -2.004, 14.387], [-1.816, 8.464, 14.458], [-2.74, 1.597, 14.469], [-3.156, 4.48, 14.481], [-6.969, 0.914, 14.51], [-4.191, -2.546, 14.556], [-1.978, -0.748, 15.832], [-5.088, 2.73, 15.847], [-9.102, -0.78, 15.931], [-0.902, 3.287, 15.911], [-4.742, -0.106, 15.921], [-7.898, 3.267, 15.945], [-3.846, 6.854, 15.944], [-6.145, -4.228, 16.021], [-5.932, 5.011, 17.428], [-6.952, -1.919, 17.508], [-3.075, 4.484, 17.448], [-4.048, -2.482, 17.451], [-2.885, 1.542, 17.509], [-7.013, 0.977, 17.464], [-8.061, -5.972, 17.47], [-1.895, 8.488, 17.535], [-0.876, 3.316, 19.004], [-4.856, -0.176, 19.008], [-3.894, 6.782, 19.03], [-7.866, 3.317, 18.997], [-6.072, -4.23, 19.021], [-2.068, -0.79, 19.005], [-9.117, -0.774, 19.013], [-5.051, 2.713, 18.986], [-6.932, -1.913, 20.557], [-2.88, 1.536, 20.539], [-1.884, 8.511, 20.563], [-5.906, 5.016, 20.533], [-8.032, -5.934, 20.536], [-4.042, -2.482, 20.551], [-3.047, 4.467, 20.55], [-7.015, 1.007, 20.493], [-6.077, -4.229, 22.063], [-2.062, -0.797, 22.09], [-9.159, -0.803, 22.06], [-5.068, 2.693, 22.085], [-0.892, 3.3, 22.097], [-4.848, -0.186, 22.068], [-3.914, 6.772, 22.103], [-7.876, 3.325, 22.036]]}, "structure_relaxed_in_r2scan": {"lattice_angstrom": [[-2.007, 10.427, 0.0], [-8.027, -6.951, 0.0], [1.904, -1.069, 41.113]], "species": ["Sn", "Sn", "Ag", "Ag", "Sn", "Ag", "Sn", "Ag", "Ag", "Ag", "Ag", "Ag", "Ag", "Ag", "Ag", "Ag", "Ag", "Ag", "Sn", "Sn", "Sn", "Ag", "Sn", "Sn", "Ge", "Ge", "Ge", "Ge", "Ge", "Ge", "Ge", "Ge", "Ge", "Ge", "Ge", "Ge", "Ge", "Ge", "Ge", "Ge", "Ge", "Ge", "Ge", "Ge", "Ge", "Ge", "Ge", "Ge", "Ge", "Ge", "Ge", "Ge", "Ge", "Ge", "Ge", "Ge", "Ge", "Ge", "Ge", "Ge", "Ge", "Ge", "Ge", "Ge", "Ge", "Ge", "Ge", "Ge", "Ge", "Ge", "Ge", "Ge", "Ge", "Ge", "Ge", "Ge", "Ge", "Ge", "Ge", "Ge", "Ge", "Ge", "Ge", "Ge", "Ge", "Ge", "Ge", "Ge", "Ge", "Ge", "Ge", "Ge", "Ge", "Ge", "Ge", "Ge", "Ge", "Ge", "Ge", "Ge", "Ge", "Ge", "Ge", "Ge", "Ge", "Ge", "Ge", "Ge", "Ge", "Ge", "Ge", "Ge", "Ge", "Ge", "Ge", "Ge", "Ge", "Ge", "Ge", "Ge", "Ge", "Ge", "Ge", "Ge", "Ge", "Ge", "Ge", "Ge", "Ge", "Ge", "Ge", "Ge", "Ge", "Ge", "Ge", "Ge", "Ag", "Sn", "Sn", "Sn", "Sn", "Ag", "Ag", "Ag", "Ag", "Ag", "Ag", "Ag", "Ag", "Ag", "Ag", "Ag", "Ag", "Ag", "Sn", "Sn", "Ag", "Sn", "Sn", "Ag", "Ag", "Ag", "Ag", "Ag", "Ag", "Ag", "Ag", "Ag", "Sn", "Sn", "Sn", "Sn", "Ag", "Ag", "Ag", "Ag", "Ag", "Ag", "Ag", "Ag", "Ag", "Ag", "Ag", "Ag"], "cartesian_positions_angstrom": [[-9.02, 1.96, -17.703], [-1.944, 2.02, -17.5], [-4.789, 2.583, -17.57], [-1.833, -0.905, -17.546], [-5.04, 5.498, -17.505], [-8.915, -0.89, -17.561], [-5.989, -1.44, -17.479], [-5.854, -4.368, -17.491], [-8.066, -3.174, -16.09], [-7.752, -6.14, -16.082], [-3.092, 7.179, -16.022], [-6.729, 0.961, -16.032], [-3.819, -2.56, -15.945], [-2.847, 4.34, -15.947], [-6.982, 3.772, -15.942], [-3.98, 0.267, -15.934], [-6.147, -1.456, -14.562], [-5.094, 5.502, -14.464], [-4.623, 2.608, -14.515], [-1.773, -0.888, -14.503], [-9.054, -0.963, -14.459], [-1.691, 2.042, -14.407], [-8.78, 2.069, -14.37], [-6.038, -4.354, -14.345], [-7.979, -4.676, -12.104], [-6.047, 5.784, -12.002], [-6.049, -1.189, -12.02], [-1.934, 5.794, -11.921], [-4.077, 2.304, -11.895], [-2.011, -1.132, -11.857], [-8.076, 2.289, -11.781], [-1.977, 3.446, -11.186], [-4.003, 6.932, -11.161], [-4.072, -0.034, -11.108], [-6.038, -3.465, -11.062], [-6.056, 3.503, -11.064], [-0.012, 0.038, -11.027], [-7.981, -0.044, -10.999], [-2.008, 3.466, -8.668], [-4.012, 6.945, -8.655], [-4.024, -0.0, -8.628], [-6.02, -3.475, -8.6], [-6.042, 3.483, -8.595], [-8.041, -6.929, -8.576], [-8.02, -0.0, -8.56], [-4.009, 4.632, -7.812], [-4.007, -2.319, -7.801], [-2.026, 1.168, -7.791], [-2.014, 8.112, -7.796], [-8.035, -2.33, -7.79], [-6.015, 1.161, -7.781], [-8.035, 4.643, -7.773], [-8.027, -2.317, -5.325], [-2.007, 8.11, -5.325], [-6.02, 1.158, -5.325], [-8.027, 4.634, -5.325], [-2.007, 1.158, -5.325], [-4.013, 4.634, -5.325], [-4.013, -2.317, -5.325], [-6.02, -1.158, -4.506], [-8.027, 2.317, -4.506], [-4.013, 2.317, -4.506], [-6.02, 5.793, -4.506], [-8.027, -4.634, -4.506], [-2.007, 5.793, -4.506], [-2.007, -1.158, -4.506], [-6.02, -1.158, -2.048], [-8.027, 2.317, -2.048], [-4.013, 2.317, -2.048], [-6.02, 5.793, -2.048], [-8.027, -4.634, -2.048], [-2.007, 5.793, -2.048], [-2.007, -1.158, -2.048], [-4.013, 0.0, -1.229], [-6.02, 3.476, -1.229], [-2.007, 3.476, -1.229], [-4.013, 6.951, -1.229], [-6.02, -3.476, -1.229], [-8.027, 0.0, -1.229], [-2.007, 10.427, -1.229], [-4.013, 0.0, 1.229], [-6.02, 3.476, 1.229], [-2.007, 3.476, 1.229], [-4.013, 6.951, 1.229], [-6.02, -3.476, 1.229], [-8.027, 0.0, 1.229], [0.0, 0.0, 1.229], [-2.007, 1.158, 2.048], [-4.013, 4.634, 2.048], [-8.027, -2.317, 2.048], [-2.007, 8.11, 2.048], [-4.013, -2.317, 2.048], [-6.02, 1.158, 2.048], [-8.027, 4.634, 2.048], [-2.007, 1.158, 4.506], [-4.013, 4.634, 4.506], [-8.027, -2.317, 4.506], [-2.007, 8.11, 4.506], [-4.013, -2.317, 4.506], [-6.02, 1.158, 4.506], [-8.027, 4.634, 4.506], [-8.027, -4.634, 5.325], [-2.007, 5.793, 5.325], [-6.02, -1.158, 5.325], [-8.027, 2.317, 5.325], [-2.007, -1.158, 5.325], [-4.013, 2.317, 5.325], [-6.02, 5.793, 5.325], [-6.024, -1.159, 7.784], [-2.024, 5.798, 7.787], [-8.033, -4.625, 7.792], [-6.013, 5.782, 7.782], [-8.035, 2.327, 7.796], [-4.012, 2.315, 7.803], [-2.019, -1.149, 7.816], [-8.038, -0.002, 8.573], [-6.01, -3.487, 8.572], [-2.005, 3.49, 8.629], [-4.026, 6.951, 8.622], [-8.029, -6.928, 8.643], [-6.019, 3.468, 8.621], [-4.036, 0.004, 8.647], [-8.008, 0.014, 11.021], [-5.98, -3.482, 11.02], [-4.076, 6.956, 11.093], [-2.007, 3.501, 11.124], [-6.032, 3.426, 11.097], [-4.117, -0.01, 11.131], [-10.022, 3.481, 11.157], [-2.024, 8.062, 11.84], [-7.959, -2.309, 11.845], [-2.074, 1.162, 11.889], [-4.043, 4.647, 11.973], [-4.043, -2.316, 11.989], [-7.972, 4.684, 12.02], [-6.098, 1.159, 12.064], [-7.829, -5.929, 14.264], [-6.162, 5.038, 14.249], [-7.069, -1.993, 14.377], [-1.83, 8.446, 14.46], [-2.755, 1.568, 14.475], [-3.187, 4.474, 14.455], [-6.965, 0.918, 14.491], [-4.173, -2.527, 14.529], [-2.0, -0.781, 15.835], [-5.085, 2.732, 15.835], [-9.1, -0.794, 15.908], [-0.9, 3.295, 15.86], [-4.747, -0.101, 15.926], [-7.865, 3.275, 15.902], [-3.844, 6.846, 15.963], [-6.146, -4.222, 16.005], [-5.913, 5.009, 17.394], [-6.944, -1.918, 17.491], [-3.061, 4.487, 17.448], [-4.058, -2.5, 17.453], [-2.865, 1.538, 17.489], [-7.001, 0.971, 17.457], [-8.061, -5.984, 17.426], [-1.873, 8.476, 17.522], [-0.858, 3.306, 18.974], [-4.826, -0.165, 18.99], [-3.886, 6.787, 19.024], [-7.85, 3.317, 18.954], [-6.063, -4.238, 18.997], [-2.045, -0.795, 19.003], [-9.114, -0.782, 19.001], [-5.04, 2.711, 18.97], [-6.929, -1.908, 20.521], [-2.863, 1.545, 20.52], [-1.844, 8.524, 20.535], [-5.89, 5.032, 20.509], [-8.012, -5.929, 20.51], [-4.046, -2.473, 20.536], [-3.046, 4.463, 20.522], [-6.989, 1.03, 20.47], [-6.084, -4.236, 22.037], [-2.066, -0.803, 22.052], [-9.175, -0.82, 22.024], [-5.074, 2.686, 22.088], [-0.887, 3.28, 22.089], [-4.854, -0.178, 22.053], [-3.911, 6.773, 22.082], [-7.862, 3.319, 22.036]]}}, {"contact_face": "(011)", "contact_strains_percent": [0.7, -3.3], "area_angstrom2": 111.6, "formula": "Ag59Ge128Sn25", "electron_barrier_eV": 0.65, "hole_barrier_eV": 0.01, "interface_energy_J_per_m2": 0.65, "k_mesh": [4, 2, 1], "largest_force_eV_per_angstrom": 0.042, "relaxation_settled": true, "thickest_mixed_layer_angstrom": 0.0, "contact_atoms": 84, "contact_atoms_over_3.6_angstrom_from_the_semiconductors": 64, "structure_from_the_learned_potential": {"lattice_angstrom": [[8.027, 0.0, 0.0], [0.0, 13.902, 0.0], [-3.428, 5.233, 41.42]], "species": ["Ag", "Ag", "Ag", "Ag", "Ag", "Ag", "Ag", "Ag", "Ag", "Ag", "Ag", "Ag", "Sn", "Sn", "Sn", "Sn", "Ag", "Sn", "Sn", "Ag", "Sn", "Ge", "Ge", "Ge", "Ge", "Ge", "Ge", "Ge", "Ge", "Ge", "Ge", "Ge", "Ge", "Ge", "Ge", "Ge", "Ge", "Ge", "Ge", "Ge", "Ge", "Ge", "Ge", "Ge", "Ge", "Ge", "Ge", "Ge", "Ge", "Ge", "Ge", "Ge", "Ge", "Ge", "Ge", "Ge", "Ge", "Ge", "Ge", "Ge", "Ge", "Ge", "Ge", "Ge", "Ge", "Ge", "Ge", "Ge", "Ge", "Ge", "Ge", "Ge", "Ge", "Ge", "Ge", "Ge", "Ge", "Ge", "Ge", "Ge", "Ge", "Ge", "Ge", "Ge", "Ge", "Ge", "Ge", "Ge", "Ge", "Ge", "Ge", "Ge", "Ge", "Ge", "Ge", "Ge", "Ge", "Ge", "Ge", "Ge", "Ge", "Ge", "Ge", "Ge", "Ge", "Ge", "Ge", "Ge", "Ge", "Ge", "Ge", "Ge", "Ge", "Ge", "Ge", "Ge", "Ge", "Ge", "Ge", "Ge", "Ge", "Ge", "Ge", "Ge", "Ge", "Ge", "Ge", "Ge", "Ge", "Ge", "Ge", "Ge", "Ge", "Ge", "Ge", "Ge", "Ge", "Ge", "Ge", "Ge", "Ge", "Ge", "Ge", "Ge", "Ge", "Ge", "Ge", "Ge", "Ge", "Ag", "Ag", "Ag", "Sn", "Sn", "Sn", "Sn", "Sn", "Sn", "Ag", "Ag", "Ag", "Ag", "Ag", "Ag", "Ag", "Ag", "Ag", "Ag", "Ag", "Ag", "Ag", "Ag", "Ag", "Ag", "Ag", "Ag", "Sn", "Sn", "Sn", "Sn", "Sn", "Sn", "Ag", "Ag", "Ag", "Ag", "Ag", "Ag", "Ag", "Ag", "Ag", "Ag", "Ag", "Ag", "Ag", "Ag", "Ag", "Ag", "Ag", "Ag", "Sn", "Sn", "Sn", "Sn", "Sn", "Sn", "Ag", "Ag", "Ag", "Ag", "Ag", "Ag"], "cartesian_positions_angstrom": [[5.429, 6.299, -17.231], [5.313, 1.587, -17.054], [5.419, 11.03, -16.96], [0.852, 8.621, -16.421], [0.63, 13.221, -16.206], [0.791, 3.996, -16.43], [2.599, 6.391, -16.345], [2.362, 1.644, -16.119], [2.492, 10.896, -16.065], [6.06, 8.632, -15.555], [6.056, 3.923, -15.581], [6.183, 13.348, -14.671], [7.81, 6.321, -14.984], [7.816, 1.83, -14.673], [7.864, 10.662, -14.664], [3.313, 8.582, -14.557], [4.933, 6.22, -14.451], [2.908, 13.144, -14.422], [2.724, 4.429, -14.392], [4.851, 10.964, -14.184], [4.505, 1.883, -14.281], [8.043, 9.401, -12.132], [5.964, 5.812, -12.1], [5.985, 12.739, -12.061], [2.006, 5.712, -12.026], [0.026, 2.273, -11.975], [2.078, 12.818, -11.868], [3.937, 9.262, -11.937], [4.091, 2.281, -11.694], [-0.021, 7.001, -11.308], [8.004, 13.873, -11.116], [6.017, 10.422, -11.146], [1.978, 10.476, -11.086], [6.102, 3.538, -11.091], [3.985, 6.914, -11.086], [1.999, 3.444, -11.038], [4.089, 13.864, -10.93], [0.004, 6.976, -8.752], [8.027, 13.882, -8.635], [6.01, 10.409, -8.651], [1.998, 10.437, -8.617], [6.055, 3.508, -8.616], [3.997, 6.956, -8.616], [2.002, 3.46, -8.582], [4.045, 13.889, -8.51], [6.029, 8.096, -7.808], [1.985, 8.113, -7.802], [0.019, 4.682, -7.795], [8.008, 11.574, -7.789], [4.019, 4.634, -7.791], [2.003, 1.138, -7.775], [6.054, 1.182, -7.778], [4.019, 11.559, -7.769], [6.02, 8.11, -5.325], [2.007, 8.11, -5.325], [8.027, 11.585, -5.325], [6.02, 1.158, -5.325], [4.013, 11.585, -5.325], [2.007, 1.158, -5.325], [8.027, 4.634, -5.325], [4.013, 4.634, -5.325], [0.0, 9.268, -4.506], [4.013, 9.268, -4.506], [2.007, 12.744, -4.506], [0.0, 2.317, -4.506], [6.02, 12.744, -4.506], [4.013, 2.317, -4.506], [2.007, 5.793, -4.506], [6.02, 5.793, -4.506], [8.027, 9.268, -2.048], [4.013, 9.268, -2.048], [2.007, 12.744, -2.048], [8.027, 2.317, -2.048], [6.02, 12.744, -2.048], [4.013, 2.317, -2.048], [2.007, 5.793, -2.048], [6.02, 5.793, -2.048], [2.007, 10.427, -1.229], [6.02, 10.427, -1.229], [4.013, 13.902, -1.229], [2.007, 3.476, -1.229], [0.0, 13.902, -1.229], [6.02, 3.476, -1.229], [4.013, 6.951, -1.229], [0.0, 6.951, -1.229], [2.007, 10.427, 1.229], [6.02, 10.427, 1.229], [4.013, 13.902, 1.229], [2.007, 3.476, 1.229], [8.027, 13.902, 1.229], [6.02, 3.476, 1.229], [4.013, 6.951, 1.229], [8.027, 6.951, 1.229], [4.013, 11.585, 2.048], [0.0, 11.585, 2.048], [6.02, 1.158, 2.048], [4.013, 4.634, 2.048], [2.007, 1.158, 2.048], [0.0, 4.634, 2.048], [6.02, 8.11, 2.048], [2.007, 8.11, 2.048], [4.013, 11.585, 4.506], [8.027, 11.585, 4.506], [6.02, 1.158, 4.506], [4.013, 4.634, 4.506], [2.007, 1.158, 4.506], [8.027, 4.634, 4.506], [6.02, 8.11, 4.506], [2.007, 8.11, 4.506], [6.02, 12.744, 5.325], [2.007, 12.744, 5.325], [0.0, 2.317, 5.325], [6.02, 5.793, 5.325], [4.013, 2.317, 5.325], [2.007, 5.793, 5.325], [0.0, 9.268, 5.325], [4.013, 9.268, 5.325], [3.964, 9.262, 7.778], [0.015, 2.321, 7.776], [6.005, 12.73, 7.781], [2.002, 12.761, 7.785], [-0.01, 9.265, 7.794], [4.048, 2.319, 7.8], [1.999, 5.767, 7.799], [6.016, 5.817, 7.8], [5.978, 10.401, 8.578], [8.006, 0.004, 8.591], [6.062, 3.5, 8.623], [1.98, 10.455, 8.63], [3.981, 6.956, 8.637], [4.018, 13.902, 8.643], [0.01, 6.949, 8.654], [2.027, 3.44, 8.643], [5.945, 10.399, 11.037], [7.988, 13.897, 11.05], [6.108, 3.565, 11.1], [3.932, 6.952, 11.117], [1.975, 10.489, 11.106], [2.044, 3.408, 11.124], [0.04, 6.934, 11.146], [3.992, 13.877, 11.14], [6.031, 1.22, 11.905], [5.979, 8.054, 11.914], [7.917, 11.586, 11.874], [4.037, 4.624, 11.927], [1.955, 1.06, 12.011], [1.966, 8.217, 12.021], [3.996, 11.557, 12.104], [0.146, 4.635, 12.115], [4.958, 9.368, 14.143], [4.958, -0.169, 14.114], [4.65, 4.595, 14.367], [6.879, 11.584, 14.344], [6.322, 2.282, 14.476], [6.312, 6.895, 14.464], [1.591, 4.622, 14.622], [1.847, 0.15, 14.631], [1.879, 9.037, 14.659], [3.345, 11.551, 14.726], [3.524, 2.289, 15.431], [3.525, 6.892, 15.471], [7.21, 9.239, 15.958], [7.203, -0.023, 15.99], [7.012, 4.59, 16.141], [0.725, 6.884, 16.216], [0.747, 2.322, 16.205], [0.935, 11.55, 16.269], [4.189, -0.108, 16.832], [4.202, 9.299, 16.861], [4.232, 4.596, 17.166], [5.904, 6.968, 17.379], [5.974, 11.547, 17.226], [5.894, 2.223, 17.393], [1.326, 4.599, 17.929], [1.385, 9.204, 17.977], [1.392, -0.008, 17.97], [3.005, 6.896, 18.396], [3.116, 11.55, 18.222], [3.013, 2.297, 18.385], [6.532, 4.595, 19.073], [6.542, 9.26, 18.952], [6.537, -0.07, 18.955], [0.2, 6.909, 19.281], [0.26, 11.546, 19.208], [0.204, 2.282, 19.266], [3.654, 4.594, 20.117], [3.671, 9.23, 19.958], [3.669, -0.037, 19.956], [5.354, 6.921, 20.372], [5.354, 11.546, 20.342], [5.348, 2.271, 20.383], [0.833, 4.598, 20.944], [0.824, 9.209, 20.923], [0.832, -0.021, 20.9], [2.513, 6.9, 21.33], [2.531, 11.543, 21.203], [2.514, 2.287, 21.342], [5.91, 4.598, 22.1], [5.972, 9.225, 22.007], [5.98, -0.034, 21.999], [7.647, 6.897, 22.345], [7.704, 11.548, 22.211], [7.658, 2.306, 22.308], [3.093, 4.58, 23.122], [3.136, 9.221, 22.916], [3.169, -0.038, 22.911], [4.771, 6.905, 23.346], [4.838, 11.546, 23.288], [4.817, 2.27, 23.373], [0.16, 4.553, 24.03], [0.236, 9.205, 23.984], [0.318, 0.035, 23.872]]}, "structure_relaxed_in_r2scan": {"lattice_angstrom": [[8.027, 0.0, 0.0], [0.0, 13.902, 0.0], [-3.41, 5.244, 41.398]], "species": ["Ag", "Ag", "Ag", "Ag", "Ag", "Ag", "Ag", "Ag", "Ag", "Ag", "Ag", "Ag", "Sn", "Sn", "Sn", "Sn", "Ag", "Sn", "Sn", "Ag", "Sn", "Ge", "Ge", "Ge", "Ge", "Ge", "Ge", "Ge", "Ge", "Ge", "Ge", "Ge", "Ge", "Ge", "Ge", "Ge", "Ge", "Ge", "Ge", "Ge", "Ge", "Ge", "Ge", "Ge", "Ge", "Ge", "Ge", "Ge", "Ge", "Ge", "Ge", "Ge", "Ge", "Ge", "Ge", "Ge", "Ge", "Ge", "Ge", "Ge", "Ge", "Ge", "Ge", "Ge", "Ge", "Ge", "Ge", "Ge", "Ge", "Ge", "Ge", "Ge", "Ge", "Ge", "Ge", "Ge", "Ge", "Ge", "Ge", "Ge", "Ge", "Ge", "Ge", "Ge", "Ge", "Ge", "Ge", "Ge", "Ge", "Ge", "Ge", "Ge", "Ge", "Ge", "Ge", "Ge", "Ge", "Ge", "Ge", "Ge", "Ge", "Ge", "Ge", "Ge", "Ge", "Ge", "Ge", "Ge", "Ge", "Ge", "Ge", "Ge", "Ge", "Ge", "Ge", "Ge", "Ge", "Ge", "Ge", "Ge", "Ge", "Ge", "Ge", "Ge", "Ge", "Ge", "Ge", "Ge", "Ge", "Ge", "Ge", "Ge", "Ge", "Ge", "Ge", "Ge", "Ge", "Ge", "Ge", "Ge", "Ge", "Ge", "Ge", "Ge", "Ge", "Ge", "Ge", "Ge", "Ge", "Ag", "Ag", "Ag", "Sn", "Sn", "Sn", "Sn", "Sn", "Sn", "Ag", "Ag", "Ag", "Ag", "Ag", "Ag", "Ag", "Ag", "Ag", "Ag", "Ag", "Ag", "Ag", "Ag", "Ag", "Ag", "Ag", "Ag", "Sn", "Sn", "Sn", "Sn", "Sn", "Sn", "Ag", "Ag", "Ag", "Ag", "Ag", "Ag", "Ag", "Ag", "Ag", "Ag", "Ag", "Ag", "Ag", "Ag", "Ag", "Ag", "Ag", "Ag", "Sn", "Sn", "Sn", "Sn", "Sn", "Sn", "Ag", "Ag", "Ag", "Ag", "Ag", "Ag"], "cartesian_positions_angstrom": [[5.435, 6.3, -17.206], [5.284, 1.611, -17.101], [5.411, 11.015, -16.948], [0.838, 8.612, -16.413], [0.614, 13.218, -16.213], [0.764, 3.997, -16.431], [2.621, 6.384, -16.321], [2.358, 1.64, -16.118], [2.494, 10.909, -16.051], [6.062, 8.631, -15.547], [6.028, 3.93, -15.607], [6.199, 13.329, -14.631], [7.792, 6.31, -14.972], [7.804, 1.84, -14.673], [7.868, 10.64, -14.624], [3.334, 8.6, -14.557], [4.932, 6.208, -14.419], [2.914, 13.164, -14.416], [2.677, 4.448, -14.34], [4.861, 10.968, -14.158], [4.527, 1.885, -14.28], [8.049, 9.392, -12.094], [5.953, 5.805, -12.063], [5.98, 12.728, -12.017], [1.982, 5.701, -11.966], [0.033, 2.278, -11.965], [2.071, 12.815, -11.864], [3.926, 9.253, -11.902], [4.1, 2.298, -11.679], [-0.036, 6.996, -11.283], [8.0, 13.878, -11.12], [6.014, 10.418, -11.131], [1.979, 10.482, -11.071], [6.11, 3.538, -11.078], [3.979, 6.908, -11.081], [2.002, 3.433, -11.021], [4.076, 13.877, -10.939], [0.002, 6.967, -8.732], [8.02, 13.88, -8.637], [6.006, 10.402, -8.636], [1.999, 10.437, -8.605], [6.06, 3.498, -8.608], [3.988, 6.947, -8.608], [2.009, 3.442, -8.569], [4.044, 13.89, -8.514], [6.023, 8.087, -7.814], [1.983, 8.114, -7.804], [0.022, 4.669, -7.797], [8.008, 11.576, -7.796], [4.023, 4.626, -7.794], [1.998, 1.13, -7.777], [6.051, 1.178, -7.779], [4.019, 11.563, -7.775], [6.02, 8.11, -5.325], [2.007, 8.11, -5.325], [8.027, 11.585, -5.325], [6.02, 1.158, -5.325], [4.013, 11.585, -5.325], [2.007, 1.158, -5.325], [8.027, 4.634, -5.325], [4.013, 4.634, -5.325], [0.0, 9.268, -4.506], [4.013, 9.268, -4.506], [2.007, 12.744, -4.506], [0.0, 2.317, -4.506], [6.02, 12.744, -4.506], [4.013, 2.317, -4.506], [2.007, 5.793, -4.506], [6.02, 5.793, -4.506], [8.027, 9.268, -2.048], [4.013, 9.268, -2.048], [2.007, 12.744, -2.048], [8.027, 2.317, -2.048], [6.02, 12.744, -2.048], [4.013, 2.317, -2.048], [2.007, 5.793, -2.048], [6.02, 5.793, -2.048], [2.007, 10.427, -1.229], [6.02, 10.427, -1.229], [4.013, 13.902, -1.229], [2.007, 3.476, -1.229], [0.0, 13.902, -1.229], [6.02, 3.476, -1.229], [4.013, 6.951, -1.229], [0.0, 6.951, -1.229], [2.007, 10.427, 1.229], [6.02, 10.427, 1.229], [4.013, 13.902, 1.229], [2.007, 3.476, 1.229], [8.027, 13.902, 1.229], [6.02, 3.476, 1.229], [4.013, 6.951, 1.229], [8.027, 6.951, 1.229], [4.013, 11.585, 2.048], [0.0, 11.585, 2.048], [6.02, 1.158, 2.048], [4.013, 4.634, 2.048], [2.007, 1.158, 2.048], [0.0, 4.634, 2.048], [6.02, 8.11, 2.048], [2.007, 8.11, 2.048], [4.013, 11.585, 4.506], [8.027, 11.585, 4.506], [6.02, 1.158, 4.506], [4.013, 4.634, 4.506], [2.007, 1.158, 4.506], [8.027, 4.634, 4.506], [6.02, 8.11, 4.506], [2.007, 8.11, 4.506], [6.02, 12.744, 5.325], [2.007, 12.744, 5.325], [0.0, 2.317, 5.325], [6.02, 5.793, 5.325], [4.013, 2.317, 5.325], [2.007, 5.793, 5.325], [0.0, 9.268, 5.325], [4.013, 9.268, 5.325], [3.971, 9.265, 7.78], [0.016, 2.32, 7.775], [6.003, 12.728, 7.785], [1.999, 12.764, 7.791], [-0.001, 9.266, 7.802], [4.051, 2.323, 7.802], [2.0, 5.769, 7.801], [6.015, 5.821, 7.804], [5.983, 10.401, 8.579], [8.0, 0.008, 8.583], [6.067, 3.506, 8.61], [1.993, 10.462, 8.627], [3.979, 6.963, 8.631], [4.017, 13.907, 8.626], [0.013, 6.952, 8.642], [2.032, 3.442, 8.623], [5.947, 10.397, 11.04], [7.987, 13.898, 11.038], [6.114, 3.57, 11.084], [3.925, 6.951, 11.112], [1.992, 10.479, 11.104], [2.046, 3.404, 11.096], [0.044, 6.934, 11.135], [3.987, 13.888, 11.122], [6.033, 1.232, 11.87], [5.983, 8.045, 11.878], [7.934, 11.585, 11.844], [4.04, 4.621, 11.885], [1.945, 1.07, 11.994], [1.954, 8.215, 12.025], [4.01, 11.583, 12.074], [0.166, 4.636, 12.087], [4.937, 9.351, 14.134], [4.947, -0.18, 14.098], [4.606, 4.592, 14.341], [6.918, 11.574, 14.322], [6.323, 2.268, 14.461], [6.3, 6.895, 14.444], [1.566, 4.611, 14.596], [1.857, 0.161, 14.635], [1.895, 9.031, 14.675], [3.342, 11.547, 14.715], [3.544, 2.281, 15.442], [3.525, 6.883, 15.488], [7.198, 9.233, 15.929], [7.19, -0.036, 15.97], [6.987, 4.587, 16.116], [0.719, 6.87, 16.199], [0.742, 2.327, 16.188], [0.954, 11.538, 16.294], [4.2, -0.118, 16.829], [4.206, 9.296, 16.86], [4.224, 4.593, 17.151], [5.903, 6.974, 17.35], [5.999, 11.545, 17.195], [5.89, 2.214, 17.367], [1.31, 4.597, 17.924], [1.377, 9.193, 17.977], [1.381, -0.013, 17.965], [3.006, 6.881, 18.412], [3.147, 11.551, 18.231], [3.011, 2.292, 18.378], [6.51, 4.592, 19.054], [6.539, 9.266, 18.92], [6.531, -0.078, 18.945], [0.196, 6.9, 19.276], [0.281, 11.546, 19.219], [0.206, 2.285, 19.252], [3.644, 4.594, 20.109], [3.658, 9.23, 19.942], [3.659, -0.03, 19.952], [5.352, 6.933, 20.349], [5.358, 11.544, 20.344], [5.338, 2.272, 20.364], [0.816, 4.601, 20.949], [0.814, 9.192, 20.912], [0.836, -0.009, 20.899], [2.52, 6.902, 21.325], [2.538, 11.547, 21.193], [2.513, 2.295, 21.344], [5.899, 4.603, 22.094], [5.971, 9.233, 21.994], [5.979, -0.038, 21.982], [7.622, 6.903, 22.362], [7.724, 11.556, 22.214], [7.648, 2.295, 22.293], [3.075, 4.584, 23.113], [3.135, 9.251, 22.882], [3.184, -0.04, 22.903], [4.761, 6.916, 23.332], [4.858, 11.553, 23.288], [4.822, 2.28, 23.361], [0.162, 4.554, 24.024], [0.238, 9.219, 23.982], [0.328, 0.042, 23.883]]}}], "notes_on_the_results": {"notes": ["at hole barriers under 0.02 eV the Fermi level is inside r²SCAN's own valence band, whose holes may hold the barrier up"]}, "run_times": ["structure search with the learned potential PET-MAD, 4 runs (152 to 212 atoms): 706 to 1,304 s each on 16 vCPUs (AMD EPYC).", "r²SCAN relaxation in our DFT code, 2 runs (152 atoms): 256 to 326 s each on 16 vCPUs (AMD EPYC, Intel Xeon).", "r²SCAN single point in our DFT code (152 atoms): 1,194 s on 16 vCPUs (Intel Xeon).", "r²SCAN single point in our DFT code (152 atoms): 156 s on 16 vCPUs (AMD EPYC).", "r²SCAN relaxation in our DFT code, 2 runs (184 to 212 atoms): 237 to 379 s each on 60 vCPUs (AMD EPYC).", "r²SCAN single point in our DFT code, 2 runs (184 to 212 atoms): 268 to 368 s each on 60 vCPUs (AMD EPYC, Intel Xeon)."]}